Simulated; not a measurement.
{"formula": "PdAs2O6", "space_group": "Pmna", "property": "elastic stiffness", "method": {"name": "r²SCAN, from the stresses under strains of about 1% with the atoms relaxed, at 0 K", "program": "dft", "known_error": "In our tests of r²SCAN on semiconductors and insulators without moments, the bulk modulus was typically 6% from the measured one (167 crystals), and the shear modulus 4%, mostly too high (57)."}, "notes": ["The constants are the independent ones, in Voigt's notation, with x along a and y in the plane of a and b.", "The first three moduli are a polycrystal's, as Hill's means of Reuss's and Voigt's bounds, and they give the sound speeds and the Debye temperature. The hydrostatic bulk modulus is a single crystal's, in the limit of zero pressure. The minimum conductivity is Cahill's estimate of what vibrations alone would carry in the same solid fully disordered, at high temperature, and isn't the crystal's.", "An elastically stable crystal can still have unstable vibrations.", "The remaining notes are on the crystal's structure and ground state.", "In our tests on compounds of Rh, Ir, Pd, Pt or Au with oxygen or a halogen, the gap in r²SCAN was typically 30 to 50% narrower than HSE06's, which may itself be too wide."], "caution": "Some of these results are doubtful; see the notes after them.", "structure": {"cell": {"a": 13.093, "b": 4.559, "c": 4.506}, "sites": [["Pd", "2a", 0, 0, 0], ["As", "4f", 0.1685, 0.5, 0], ["O", "4g", 0.25, 0.3227, 0.25], ["O", "8i", 0.108, 0.2452, 0.8042]], "relaxed_in": "r²SCAN", "starting_structure": "a guess, made by putting other elements into another crystal's structure, and relaxing or resizing it with learned potentials"}, "values": {"bulk_modulus_GPa": 27.8, "shear_modulus_GPa": 15.4, "young_modulus_GPa": 39.1, "poisson_ratio": 0.27, "elastically_stable": true, "elastic_constants_GPa": {"C11": 121, "C12": 34.8, "C13": 27.6, "C22": 50.9, "C23": -2.4, "C33": 37.2, "C44": 13.7, "C55": 6.4, "C66": 21.3}, "density_g_per_cm3": 4.35, "hydrostatic_bulk_modulus_GPa": 19.0, "bulk_modulus_bounds_GPa": [19.0, 36.5], "shear_modulus_bounds_GPa": [12.7, 18.2], "universal_anisotropy_index": 3.1, "bulk_over_shear_modulus": 1.8, "young_moduli_along_x_y_z_GPa": [73.9, 37.4, 28.3], "linear_compressibilities_along_x_y_z_per_TPa": [-6.9, 25.9, 33.7], "longitudinal_sound_speed_km_per_s": 3.33, "transverse_sound_speed_km_per_s": 1.88, "mean_sound_speed_km_per_s": 2.1, "debye_temperature_K": 253, "minimum_lattice_thermal_conductivity_W_per_m_K": 0.65}, "ground_state": {"method": "r²SCAN", "program": "dft", "energy_above_hull_meV_per_atom": 62, "magnetic_order": "none"}, "notes_on_the_results": {"notes": ["The crystal is so anisotropic that its polycrystal's moduli are only a rough guide.", "The remaining notes are on the crystal's structure and ground state.", "The crystal lies 62 meV per atom above another structure of this formula, one from the Materials Project in space group P-31m."]}, "run_times": {"this_property": ["r²SCAN relaxation in a fixed cell for the elastic constants, 7 runs (18 atoms, 80 k-points): from 7 s (1 step) to 20 s (6 steps) on 16 vCPUs (AMD EPYC), summing to 1.7 min."]}}